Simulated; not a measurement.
{"material": "amorphous Hf₃₃Zr₃₁Ta₂₁Al₁₅ oxide", "family": "amorphous high-κ oxides", "design": {"base": "Hf", "second": "Ta", "second_percent": 21, "third": "Zr", "third_percent": 31, "fourth": "Al", "fourth_percent": 15, "nitrogen": 0}, "nominal_atomic_percent": {"Al": 4.95, "Hf": 10.89, "O": 67.0, "Ta": 6.93, "Zr": 10.23}, "method": "One cell of this glass, which learned potentials quenched from the melt and DFT then relaxed. One cell's values scatter about the glass's. Springs kept the hot anions from pairing. So fast a quench leaves more disorder than a real glass has, and the composition may really crystallise or unmix. VASP then calculated the cells in r²SCAN+rVV10 at one k-point, without spin. A cell counts as relaxed if no force is over 0.15 eV/Å. A learned potential proposes how the ions follow a strain or a field, and directions in which it slides are pinned. That can leave one cell's modulus a fifth too high. The moduli are Voigt's averages, an upper bound. Neighbours are counted within 1.32 times the cation's usual distance to its three nearest anions, and their means are over the cations. The mean bond length averages each kind of bond's median. The formation energy is from the elements' crystals and molecules, whose runs had their own cutoff and k-meshes, with no correction. The electrons' responses are plain r²SCAN's. The spectrum is of independent electrons on a finer mesh, with the empty bands raised by HSE06's shift. Tauc's line is fitted where α is 30,000 to 200,000 per cm, and no gap is given where it ends well below the cells' lowest transitions. The index is at 633 nm, from ε∞ in a finite field, with that spectrum's dispersion.", "check_against_measurements": {"summary": "Against measurements on dense films and bulk glasses of oxides and oxynitrides, this method's mean error, and its root-mean-square error in a change, were: density 1% low and 5% (45 cases); Young's modulus 18% low and 21% (29 cases); index 1% high and 3% (34 cases); dielectric constant κ 3% low and 37% (76 cases); Tauc gap 13% low and 23% (31 cases, and 1 with no value). Over amorphous materials of all sorts, they were 1% high and 2% for 50 bond lengths, and 1% high and 13% for 53 coordination numbers. No formation energy or thermal conductivity was compared.", "properties": {"density": {"bar": "met", "least_change_taken_as_resolved": "12%"}, "Young's modulus": {"bar": "missed, with an error in a change of 21% (23% among films), against a bar of 11% and 64% for predicting no change", "least_change_taken_as_resolved": "26%"}, "refractive index": {"bar": "missed, with an error in a change of 4.1% among films, against a bar of 3.5% and 19% for predicting no change", "least_change_taken_as_resolved": "7%"}, "dielectric constant κ": {"bar": "missed, with an error in a change of 37% (45% among films), against a bar of 15% and 90% for predicting no change", "least_change_taken_as_resolved": "57%"}, "Tauc gap": {"bar": "missed, with an error in a change of 23%, against a bar of 9% and 39% for predicting no change", "least_change_taken_as_resolved": "26%"}, "mean bond length": {"bar": "missed, with an error in a change of 2.7% among films, against a bar of 2% and 22% for predicting no change", "least_change_taken_as_resolved": "4%"}, "mean coordination number": {"bar": "missed, with an error in a change of 13% (15% among films), against a bar of 10% and 69% for predicting no change", "least_change_taken_as_resolved": "17%"}}}, "known_limit": "In the comparison with measurements, five of nine films with much La or Zr had a calculated κ of 1.6 to 1.8 times the measured one, though two of LaLuO₃ had a third too little. So a rise in κ that comes from adding either may not be real.", "atoms_in_the_cell": {"Al": 5, "Hf": 11, "O": 69, "Ta": 7, "Zr": 11}, "density_g_per_cm3": 7.398, "youngs_modulus_gpa": 155.983, "mean_coordination": 6.353, "mean_bond_length_angstrom": 2.067, "formation_energy_ev_per_atom": -3.491, "static_dielectric_constant": 20.063, "refractive_index": 2.121, "tauc_gap_ev": 4.804, "bulk_modulus_gpa": 135.546, "shear_modulus_gpa": 59.617, "electronic_dielectric_constant": 4.349, "hse06_gap_between_levels_at_gamma_ev": 4.844, "failures": [], "structure_from_the_learned_potential": {"cubic_cell_side_angstrom": 10.735, "positions_angstrom": {"Al": [[2.49, 6.112, 5.542], [0.577, 4.13, 3.96], [0.277, 7.618, 0.212], [9.934, 10.651, 4.725], [8.824, 2.173, 10.086]], "Hf": [[3.809, 8.982, 5.861], [10.732, 10.499, 10.106], [2.03, 9.541, 1.721], [5.464, 1.881, 8.523], [4.606, 9.075, 9.718], [8.603, 0.406, 7.384], [9.001, 4.966, 1.463], [7.671, 8.084, 10.672], [4.143, 1.295, 0.755], [5.14, 5.193, 6.382], [1.811, 2.922, 9.666]], "O": [[5.826, 7.653, 3.214], [9.947, 1.161, 3.429], [9.601, 6.806, 4.087], [7.556, 9.375, 1.532], [8.229, 0.004, 5.396], [10.531, 3.957, 2.364], [8.157, 6.837, 1.563], [1.428, 8.953, 10.578], [3.639, 8.319, 2.343], [9.641, 6.67, 7.031], [8.853, 0.301, 9.528], [5.651, 8.223, 0.579], [6.789, 5.939, 7.395], [7.076, 1.922, 3.64], [6.75, 1.154, 7.108], [2.147, 0.751, 9.704], [1.524, 2.616, 3.864], [0.384, 0.046, 1.294], [4.842, 2.895, 1.883], [2.224, 2.869, 0.935], [0.779, 7.777, 1.968], [5.742, 0.474, 1.754], [1.402, 9.761, 3.64], [7.053, 2.67, 9.557], [7.368, 3.765, 1.455], [10.398, 5.945, 0.226], [8.744, 9.049, 7.509], [0.524, 9.993, 8.12], [3.971, 5.395, 4.653], [8.837, 4.114, 10.147], [2.353, 10.59, 5.898], [1.34, 2.122, 7.627], [2.912, 7.604, 4.567], [0.043, 2.127, 10.389], [1.251, 5.691, 4.38], [1.61, 7.36, 6.688], [5.716, 9.592, 6.31], [0.537, 7.172, 8.988], [9.4, 9.423, 3.403], [8.831, 1.651, 1.096], [9.619, 8.684, 10.495], [7.493, 7.282, 5.273], [2.728, 0.782, 2.251], [3.766, 7.289, 9.381], [10.186, 3.991, 5.352], [6.477, 8.642, 8.988], [3.087, 5.186, 6.979], [10.637, 9.136, 5.593], [4.34, 10.114, 4.197], [2.567, 4.832, 9.95], [3.048, 5.794, 1.823], [3.828, 9.948, 0.698], [8.181, 4.802, 3.469], [3.467, 9.506, 7.94], [6.505, 4.431, 5.098], [4.573, 1.885, 4.792], [9.252, 2.189, 8.234], [5.561, 3.865, 7.867], [10.196, 1.209, 6.155], [0.563, 4.276, 8.347], [5.675, 5.083, 10.293], [7.972, 6.357, 9.531], [5.406, 5.234, 2.433], [4.056, 2.728, 9.969], [5.176, 0.365, 9.757], [8.784, 4.376, 7.403], [4.809, 7.262, 6.511], [6.747, 9.885, 3.649], [3.817, 1.474, 7.454]], "Ta": [[2.369, 0.381, 7.787], [10.398, 2.974, 7.007], [6.524, 3.723, 3.086], [10.626, 8.296, 7.261], [5.387, 9.362, 2.18], [6.967, 4.619, 9.098], [4.157, 6.579, 3.106]], "Zr": [[2.887, 1.054, 4.252], [2.407, 6.263, 8.58], [6.81, 8.033, 7.039], [4.082, 4.422, 0.753], [0.619, 7.858, 3.935], [0.489, 1.98, 1.916], [8.009, 7.971, 3.342], [8.186, 0.462, 2.506], [9.838, 5.593, 8.932], [8.446, 5.438, 5.51], [6.126, 0.527, 5.054]]}}, "structure_relaxed_by_dft": {"cubic_cell_side_angstrom": 10.71, "positions_angstrom": {"Al": [[2.485, 6.103, 5.539], [0.582, 4.131, 3.948], [0.279, 7.605, 0.212], [9.969, 10.616, 4.699], [8.792, 2.163, 10.057]], "Hf": [[3.784, 8.954, 5.843], [10.687, 10.474, 10.092], [2.015, 9.532, 1.726], [5.456, 1.869, 8.497], [4.58, 9.058, 9.715], [8.617, 0.398, 7.359], [8.963, 4.95, 1.477], [7.635, 8.071, 10.648], [4.123, 1.301, 0.743], [5.107, 5.158, 6.36], [1.807, 2.93, 9.634]], "O": [[5.799, 7.632, 3.222], [9.963, 1.17, 3.419], [9.572, 6.782, 4.065], [7.538, 9.345, 1.543], [8.252, 10.695, 5.381], [10.511, 3.949, 2.358], [8.11, 6.814, 1.551], [1.435, 8.939, 10.545], [3.613, 8.288, 2.317], [9.651, 6.628, 6.991], [8.807, 0.29, 9.502], [5.635, 8.225, 0.583], [6.767, 5.906, 7.361], [7.081, 1.91, 3.627], [6.759, 1.149, 7.085], [2.177, 0.762, 9.698], [1.553, 2.64, 3.868], [0.368, 0.044, 1.296], [4.818, 2.883, 1.894], [2.244, 2.891, 0.925], [0.764, 7.778, 1.961], [5.738, 0.472, 1.736], [1.389, 9.764, 3.654], [7.045, 2.654, 9.523], [7.338, 3.748, 1.452], [10.365, 5.935, 0.232], [8.734, 9.005, 7.513], [0.508, 10.0, 8.098], [3.939, 5.372, 4.643], [8.813, 4.106, 10.124], [2.365, 10.573, 5.883], [1.363, 2.127, 7.609], [2.9, 7.591, 4.547], [0.051, 2.114, 10.365], [1.235, 5.694, 4.384], [1.649, 7.364, 6.694], [5.688, 9.567, 6.29], [0.524, 7.166, 8.98], [9.397, 9.4, 3.383], [8.802, 1.64, 1.081], [9.593, 8.672, 10.485], [7.477, 7.273, 5.266], [2.673, 0.812, 2.228], [3.794, 7.249, 9.384], [10.163, 3.983, 5.329], [6.443, 8.627, 8.967], [3.064, 5.156, 6.969], [10.61, 9.093, 5.587], [4.321, 10.081, 4.146], [2.567, 4.826, 9.911], [2.989, 5.769, 1.825], [3.807, 9.939, 0.718], [8.144, 4.791, 3.458], [3.447, 9.466, 7.929], [6.468, 4.407, 5.072], [4.586, 1.885, 4.776], [9.256, 2.165, 8.219], [5.543, 3.842, 7.843], [10.203, 1.204, 6.129], [0.56, 4.257, 8.332], [5.667, 5.07, 10.271], [7.96, 6.36, 9.48], [5.375, 5.232, 2.404], [4.059, 2.729, 9.934], [5.166, 0.361, 9.743], [8.756, 4.345, 7.382], [4.782, 7.233, 6.496], [6.745, 9.858, 3.66], [3.83, 1.453, 7.414]], "Ta": [[2.364, 0.383, 7.779], [10.382, 2.974, 6.985], [6.472, 3.695, 3.079], [10.591, 8.271, 7.269], [5.362, 9.359, 2.203], [6.955, 4.608, 9.068], [4.122, 6.563, 3.093]], "Zr": [[2.889, 1.06, 4.239], [2.414, 6.272, 8.556], [6.772, 8.002, 7.03], [4.052, 4.422, 0.749], [0.604, 7.835, 3.926], [0.519, 1.98, 1.907], [7.977, 7.957, 3.332], [8.195, 0.456, 2.502], [9.815, 5.575, 8.923], [8.42, 5.421, 5.485], [6.147, 0.533, 5.062]]}}, "run_times": ["melt and quench on the learned potential PET-MAD-S 1.6 (with VASP's single points, to correct its pressure), 6 runs (100 to 103 atoms): 5,325 to 7,138 s each on 4 vCPUs (AMD EPYC, Intel Xeon).", "r²SCAN+rVV10 relaxation in VASP, 6 runs (100 to 103 atoms): 414 to 3,251 s each on 16 vCPUs (AMD EPYC, Intel Xeon).", "r²SCAN response to a field in VASP, 4 runs (100 to 103 atoms): 1,704 to 2,458 s each on 16 vCPUs (AMD EPYC).", "r²SCAN+rVV10 force constants in VASP, 4 runs (100 to 103 atoms): 710 to 834 s each on 16 vCPUs (AMD EPYC).", "r²SCAN+rVV10 elastic constants in VASP, 6 runs (100 to 103 atoms): 848 to 4,474 s each on 16 vCPUs (AMD EPYC, Intel Xeon).", "HSE06 levels in VASP, 4 runs (100 to 103 atoms): 150 to 376 s each on 16 vCPUs (AMD EPYC, Intel Xeon).", "r²SCAN optical spectrum in VASP, 4 runs (100 to 103 atoms): 553 to 1,447 s each on 16 vCPUs (AMD EPYC, Intel Xeon)."]}